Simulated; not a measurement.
{"formula": "SrHgO2", "space_group": "R-3m", "property": "quasiparticle band gap", "method": {"name": "G₀W₀ from r²SCAN, without phonons or spin–orbit coupling, but for the values that name the coupling", "program": "dft", "known_error": "In our tests on 25 oxides such as SnO₂, CaO and LaAlO₃, G₀W₀ from r²SCAN missed 12 measured band gaps by 0.4 eV on average, either way, and lay 0.3 above 13 edges of absorption."}, "notes": ["For the gap with spin–orbit coupling, each band edge is moved as the coupling moves it in r²SCAN.", "Excitons absorb light below this gap: by some tens of meV in a covalent semiconductor, by up to several tenths of an eV in an oxide, and by 1 to 4 eV where molecular ions or separate groups, such as NO₂⁻ or VO₄³⁻, hold them.", "The DFT code gives the quasiparticle levels, and our own scripts extrapolate them in plane waves and k-points and interpolate them onto a denser mesh of k-points.", "Coordinates of k are in the reciprocal axes of the conventional cell.", "The remaining notes are on the crystal's structure and ground state.", "A measured crystal that otherwise matches it is reported with a distortion to a lower symmetry, which the calculated one lacks."], "structure": {"cell": {"a": 3.833, "c": 19.06}, "sites": [["Sr", "3a", 0, 0, 0], ["Hg", "3b", 0, 0, 0.5], ["O", "6c", 0, 0, 0.3969]], "relaxed_in": "r²SCAN", "starting_structure": "a calculated one from the Materials Project"}, "values": {"band_gap_eV": 4.62, "gap_type": "indirect", "valence_top_at": "zone-boundary point k = (0, 0, 1.5)", "conduction_bottom_at": "Γ", "least_direct_gap_eV": 4.95, "least_direct_gap_at": "zone-boundary point k = (0.5, 0, 0.5)", "numerical_error_eV": 0.07, "quasiparticle_weight_at_valence_top": 0.74, "quasiparticle_weight_at_conduction_bottom": 0.81, "gap_between_the_same_states_in_r²SCAN_eV": 2.85, "gap_between_the_same_states_with_bare_exchange_eV": 11.9, "band_gap_with_spin_orbit_eV": 4.58, "least_direct_gap_with_spin_orbit_eV": 4.87}, "ground_state": {"method": "r²SCAN", "program": "dft", "energy_above_hull_meV_per_atom": 0, "band_gap_eV": 2.85, "band_gap_with_spin_orbit_eV": 2.82, "magnetic_order": "none"}, "notes_on_the_results": {"notes": ["On 128 k-points, with the screening and the empty bands cut off at 100 eV, G₀W₀'s gap is an unconverged 4.44 eV. Extrapolating the mesh, from 32 and 128 points, changes that by −0.01 eV. Extrapolating the basis, by runs with harder PAW files and cutoffs of up to 400 eV on a coarser mesh, and by a remainder that is fitted to higher cutoffs in small cells, changes it by +0.18 eV. The numerical error is about ±0.07 eV, mostly from the basis."]}, "run_times": {"this_property": ["G₀W₀@r²SCAN quasiparticle energies with their ground state, 6 runs (4 atoms): from 5 s (4 k-points, 205 bands, 100 eV screening cutoff) to 22 s (4 k-points, 1,489 bands, 400 eV screening cutoff) on 4 vCPUs, summing to 69 s.", "r²SCAN single point with band energies (4 atoms, 108 k-points, bands at 16 k-points): 4 s on 4 vCPUs (AMD EPYC).", "r²SCAN+SOC single point with band energies (4 atoms, 108 k-points, with a search for the band edges over many further k-points): 9 s on 4 vCPUs (Intel Xeon).", "Together these used 5.5 vCPU-minutes."]}}